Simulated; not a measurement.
{"formula": "Cu4CoS4", "space_group": "I-42m", "property": "magnetocrystalline anisotropy and orbital moments", "method": {"name": "r²SCAN with spin–orbit coupling, in the projected form, by second variation, summed by tetrahedra", "program": "dft", "known_error": "On 20 ferromagnetic metals in our tests, given their measured structures and orders, it had the measured easy direction for 16 and the anisotropy constant within a factor of two for 10, but another order can reverse its sign. r²SCAN has no unique form for spins that can tilt. On 60 random magnets with small cells, in the DFT code but with smearing, older PAW data and coarser k-meshes, the spin–orbit part in its multicollinear form, which we trust less, differed from the projected form's by a median of 21%, and had the other sign for 6. In the projected form, second variation came within 10% of self-consistent runs for 56 of the 58 of those that had both."}, "notes": ["In the calculated order, spins are opposed in half of the Co–Co pairs at 5.27 Å and in half at 6.49 Å. The real crystal's pattern can be another.", "The anisotropy is for 0 K, and includes the dipolar energy. We haven't tested the orbital moments against measurements.", "An element's sites are numbered as they come in the structure.", "The remaining notes are on the crystal's structure and ground state.", "r²SCAN can give a metal moments that are too large, or that the real one lacks, and can choose the wrong order."], "caution": "The crystal's structure or ground state is in some doubt; see the notes after the results.", "structure": {"cell": {"a": 5.27, "c": 10.622}, "sites": [["Cu", "4c", 0, 0.5, 0], ["Cu", "4e", 0, 0, 0.2486], ["Co", "2a", 0, 0, 0], ["S", "8i", 0.2494, 0.2494, 0.1246]], "relaxed_in": "r²SCAN", "starting_structure": "a calculated one from the Alexandria database"}, "values": {"anisotropy_constant_MJ_per_m3": 0.15, "anisotropy_energy_meV_per_magnetic_atom": 0.14, "easy_axis": "[0 1 −0.48]", "hard_axis": "[021]", "direction_is_clear_of_the_k_point_error": true, "orbital_moments_μB": {"spins along [0 1 −0.48]": {"Cu1": 0.013, "Cu2": 0.008, "Co": 0.085}, "spins along a": {"Cu1": 0.016, "Cu2": 0.006, "Co": 0.077}}}, "ground_state": {"method": "r²SCAN", "program": "dft", "energy_above_hull_meV_per_atom": 36, "magnetic_order": "antiferromagnetic"}, "notes_on_the_results": {"notes": ["Spin–orbit coupling is added to the collinear state by second variation. In r²SCAN the spin moments within atomic spheres are Cu1 ±0.21 and 0.00; Cu2 ±0.11; Co ±2.23; S ±0.15 μB.", "The easiest direction is [0 1 −0.48]. Spins along a cost 0.140 meV per magnetic atom more, and along [021], the hardest, 0.198. The barrier between the first two is K = 0.152 MJ/m³, to within about 0.026 from the k-points and how they are summed. The order has less symmetry than the crystal, and this is for the domain whose spins are reversed by the shortest step along b and kept by that along a.", "In meV per magnetic atom, the energy along a less that along [0 1 −0.48] is made of +0.215 from spin–orbit coupling in second variation with smearing, −0.047 from removing the smearing and −0.028 from the dipolar fields between the atoms (without a sample's shape). Half the change in each element's spin–orbit energy is Cu +0.152, Co +0.117, S −0.062. That splits what two elements cause together equally between them, and would add up to the first part if second order were exact.", "Orbital moments are means over a site's atoms, projected on orthogonalised (Löwdin) atomic orbitals, in second variation, and positive where parallel to the atom's spin.", "The dipolar part is summed over the spin density of the run without spin–orbit coupling. It leaves out each atom's field on itself, taking an atom to be all the points that lie nearest to it.", "In its projected form, r²SCAN sees the spin density only along the direction that is being tested, so a tilt of the spins away from that direction has no exchange field.", "The finest k-mesh has 1,512 points. The directions' energies are summed on it by tetrahedra, which have no smearing but converge more slowly with the k-mesh. The density, the spin and orbital moments and the elements' shares have a Gaussian smearing of 0.1 eV. The PAW data and the cutoff, of 561 eV, are the defaults of the DFT code.", "The remaining notes are on the crystal's structure and ground state.", "In its magnetic order, a distortion strains the crystal by up to 0.4% and shifts atoms by up to 0.01 Å, which is averaged out in the structure that is given.", "The ground state's bands, in r²SCAN, touch or overlap only slightly, and that functional can close a real gap."]}, "run_times": {"this_property": ["r²SCAN single point (18 atoms, 189 k-points, spin-polarised): 94 s on 8 vCPUs (Intel Xeon).", "NumPy and SciPy, dipolar sum over the spin density: 8 s on 8 vCPUs (Intel Xeon).", "r²SCAN single point with force-theorem magnetic anisotropy, continued from the converged state (18 atoms, 189 k-points, 1,512-point k-mesh for the non-self-consistent bands, spin-polarised): 14 min on 8 vCPUs (Intel Xeon).", "Together these used 2.1 vCPU-hours."]}}